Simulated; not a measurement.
{"formula": "Sr3Ir2Zn4", "space_group": "C2/m", "property": "Mössbauer parameters", "of": {"nucleus": "193Ir"}, "method": {"name": "r²SCAN", "program": "dft", "known_error": "These runs use's own PAW data, which differ from the ground state's."}, "notes": ["Spin–orbit coupling is left out, which can move the gradients at and beside Ir. In our tests it moved some heavy elements' by next to nothing, and Bi's in Bi₂Se₃ by over half."], "structure": {"cell": {"a": 11.217, "b": 4.369, "c": 9.225, "beta": 111.5}, "sites": [["Sr", "2a", 0, 0, 0], ["Sr", "4i", 0.3812, 0, 0.311], ["Ir", "4i", 0.3353, 0, 0.7006], ["Zn", "4i", 0.1534, 0, 0.4267], ["Zn", "4i", 0.2766, 0, 0.9321]], "relaxed_in": "r²SCAN", "starting_structure": "a calculated one from the Alexandria database"}, "values": {"sites": {"Ir": {"isomer_shift_mm_per_s": 1.01, "quadrupole_splitting_mm_per_s": 1.91, "Vzz_1e21_V_per_m2": 11.6, "asymmetry": 0.62, "Vzz_axis": "at 75° to its shortest bond (to Zn)"}}}, "ground_state": {"method": "r²SCAN", "program": "dft", "energy_above_hull_meV_per_atom": null, "magnetic_order": "none"}, "notes_on_the_results": {"notes": ["The parameters are for atoms at rest. Velocities are for the γ ray of 73 keV. The splitting has the sign of eQVzz, for the ground level's tabulated quadrupole moment Q of +751 mb (Stone, IAEA, INDC(NDS)-0833, 2021).", "By Löwdin's projections in the DFT code, Ir's d orbitals hold 8.53 electrons, and dxy + dx²−y² − (dxz + dyz)/2 − dz² is −0.02, with z along the axis of Vzz. These counts move charge from anions to cations, so they compare only between sites with like neighbours, and to about 0.03 electron. A positive imbalance makes Vzz more positive, but uneven p orbitals, which aren't counted, often outweigh it.", "The isomer shift is against Ir metal, from the density at the nucleus by a straight line that is fitted to the measured shifts of 7 sites. So few sites make the known error itself unsure, and five of them are complex ions, which we calculated in salts of our own choice.", "The remaining notes are on the crystal's structure and ground state.", "We don't give the energy above the hull, which is in doubt."]}, "run_times": {"this_property": ["r²SCAN single point with electric field gradients (9 atoms, 1,920 k-points): 90 s on 16 vCPUs (Intel Xeon).", "r²SCAN single point with electric field gradients on a coarser k-mesh as a check (9 atoms, 972 k-points): 58 s on 4 vCPUs (Intel Xeon).", "r²SCAN single point (9 atoms, 480 k-points): 13 s on 16 vCPUs (AMD EPYC).", "Together these used 31 vCPU-minutes."]}}